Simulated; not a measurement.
{"formula": "BaMn(PO4)2", "space_group": "P-3", "property": "relaxed structure and formation energy", "method": {"name": "r²SCAN+U (U = 1.7 eV on Mn)", "program": "dft", "known_error": "On oxides and halides with a U in our tests, it missed measured formation enthalpies by 0.03 eV per atom and volumes by 1% on average. Its competing phases and elements may have used any of our builds. Put on one zero, their energies agreed within 0.13 meV per atom in nine of ten, but about one magnetic run in fifty ended in another state."}, "notes": ["A learned potential took the relaxation's first steps, and DFT finished it. No distortion of lower symmetry was looked for, except any that an order of spins or orbitals brings, so the crystal may be unstable against one.", "The hull is built from a list of measured and predicted phases of these elements, in the same method. Most of those were relaxed by a learned potential and then loosely by DFT, which in a few left the potential's cell as it was.", "The energies of the metals with a U, and of O₂, F₂ and Cl₂, each have a shift that is fitted to measured formation enthalpies.", "A label such as O1 counts that element's sites, in the structure's order.", "The formation energy is relative to bcc Ba, Mn's fitted energy, black P (measured enthalpies usually start from red P or else from white P, which lies higher) and O₂'s fitted energy.", "In our tests on oxides, the gap in r²SCAN with a U missed measured ones by 0.5 eV on average, and was about as often too wide as too narrow.", "r²SCAN+U can choose the wrong magnetic order, or give one to a crystal that really has none."], "caution": "Some of these results are doubtful; see the notes after them.", "structure": {"cell": {"a": 4.796, "c": 7.639}, "sites": [["Ba", "1a", 0, 0, 0], ["Mn", "1b", 0, 0, 0.5], ["P", "2d", "1/3", "2/3", 0.29], ["O", "2d", "1/3", "2/3", 0.0912], ["O", "6g", 0.0548, 0.3375, 0.3515]], "relaxed_in": "r²SCAN+U (U = 1.7 eV on Mn)", "before_relaxation": {"source": "a calculated one from the Alexandria database", "space_group": "P-3", "cell": {"a": 4.887, "c": 7.751}, "sites": [["Ba", "1a", 0, 0, 0], ["Mn", "1b", 0, 0, 0.5], ["P", "2d", "1/3", "2/3", 0.2892], ["O", "2d", "1/3", "2/3", 0.0913], ["O", "6g", 0.06, 0.3387, 0.3491]]}}, "values": {"formation_energy_eV_per_atom": -2.63, "energy_above_hull_meV_per_atom": 0, "band_gap_eV": 2.43, "gap_is_direct": false, "least_direct_gap_eV": 2.52, "density_g_per_cm3": 4.17, "volume_Å3_per_atom": 12.68, "magnetic_order": "ferromagnetic", "kind_of_order_is_decided_in_this_method": false, "net_moment_μB_per_formula_unit": 3.0, "dimensions_of_bonding": 3, "is_polar": false, "nearest_neighbours_Å": {"P–O": 1.52, "Mn–O": 1.88, "Ba–O": 2.86}, "neighbours": {"Ba": "12 O (6 at 2.86 and 6 at 3.08 Å)", "Mn": "6 O at 1.88 Å [MnO₆ octahedron]", "P": "4 O (1 at 1.52 and 3 at 1.55 Å)", "O1": "1 P at 1.52 Å and 3 Ba at 2.86 Å", "O2": "1 P at 1.55 Å, 1 Mn at 1.88 Å (P–O–Mn 138°) and 1 Ba at 3.08 Å"}, "shortest_distances_of_other_pairs_Å": {"Ba–Mn": 3.82}, "lowest_mixture_of_other_formulas": [{"formula": "BaMn2(P2O7)2", "space_group": "P-1", "share_of_atoms": 0.583, "formation_energy_eV_per_atom": -2.559, "structure_is_by_analogy": true}, {"formula": "Ba2P2O7", "space_group": "Pnma", "share_of_atoms": 0.306, "formation_energy_eV_per_atom": -3.112, "structure_is_from": "the Materials Project"}, {"formula": "MnO2", "space_group": "P4_2/mnm", "share_of_atoms": 0.083, "formation_energy_eV_per_atom": -1.836, "structure_is_from": "the Materials Project"}, {"formula": "O2", "share_of_atoms": 0.028}], "energy_above_that_mixture_meV_per_atom": -33}, "notes_on_the_results": {"notes": ["The lowest orders that were compared lie within 1 meV per magnetic atom of each other, so in this method the crystal would order only below about 10 K, if at all, unless other pairs of spins couple more strongly.", "Through its 12 O, Ba shares faces with 2 Mn, and edges with 6 Ba and 6 P. Through its 6 O, Mn shares faces with 2 Ba, and corners with 6 P. Through its 4 O, P shares edges with 3 Ba, and corners with 3 Mn.", "Another structure of this formula, one from OQMD in space group C2/m, lies 1 meV per atom below the crystal, which counts as a tie, and its volume is about 3% larger.", "The magnetic order is undecided, since the lowest states are too close to rank with confidence.", "The gap depends on the order: in r²SCAN+U and on the same k-points, another state, with opposed spins and no net moment, has a gap that is 0.06 eV wider.", "Occupations of the d shells' natural orbitals, out of 1 for each spin, with U = 1.7 eV on Mn: Mn, majority 0.99 × 3, 0.46 × 2 and minority 0.31 × 2, 0.14, 0.11 × 2.", "The band gap runs from the top of the valence bands at A in the minority spin to the bottom of the conduction bands at a point near k = (0.29, −0.07, 0.3) in the other. The least direct gap within one spin lies at a point near k = (0.27, −0.13, 0.27). Here k is in the reciprocal axes of the conventional cell."]}, "run_times": {"relaxation_and_ground_state": ["The learned potential PET-OMat, first guess at the structure, which DFT may not use (12 atoms): 10 s on 4 vCPUs (AMD EPYC).", "r²SCAN+U single point, 5 runs: from 5 s (12 atoms, 75 k-points, light settings) to 11 s (24 atoms, 36 k-points, spin-polarised, light settings) on 4 vCPUs (AMD EPYC), summing to 43 s.", "r²SCAN+U single point, 4 runs (spin-polarised): from 11 s (24 atoms, 36 k-points, light settings) to 14 s (24 atoms, 144 k-points) on 16 vCPUs (AMD EPYC), summing to 48 s.", "r²SCAN+U relaxation (12 atoms, 75 k-points, spin-polarised, 7 steps): 10 s on 16 vCPUs (AMD EPYC).", "r²SCAN+U single point with band energies, 2 runs (12 atoms, 288 k-points, spin-polarised): 15 s (bands at 40 k-points) and 18 s (bands at 90 k-points) on 16 vCPUs (AMD EPYC).", "Together these used 28 vCPU-minutes."]}}